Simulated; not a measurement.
{"material": "amorphous SiO₂/largely crystalline HfO₂ with an oxide layer of 75% Mg and 25% Pr", "family": "dipole layers between amorphous silica and largely crystalline hafnia", "design": {"dopant": "Mg", "codopant": "Pr", "share": 25}, "added_cations_1e14_per_cm2": {"Mg": 5.44, "Pr": 1.81}, "method": "Learned potentials made this structure. NEP89 quenched the two films, and PET-MAD relaxed them, and then, with every mass set to 25 u, melted the middle of the stack at 5000 K, held it at 3200 K for 4.5 ps, cooled it to 1400 K in 9 ps and then to 100 K, and relaxed it. r²SCAN in our DFT code at 500 eV (PAW, Γ point, dipole correction) then relaxed it for up to 12 steps, towards 0.12 eV/Å. Atoms tagged 0 stayed where the potentials put them, and those tagged 2 moved as one body. The undoped stacks' and crystalline oxides' values were calculated beforehand in our DFT code, with the same PAW files. A threshold shift is the vacuum step of a blank, which is the same stack with a layer of HfO₂, less this stack's. The learned potential is poor for open 4f shells, so it melted La in place of Pr, and only the DFT relaxation tells the two apart. There Pr is trivalent, with its 4f electrons held in the core, so their levels are left out of the gap.", "check_against_measurements": "This method missed its check: for six elements, differences between mean shifts were 0.32 V off, where 0.25 was allowed and predicting no change gives 0.44. That supports a large change's direction, and not its size. The other quantities are unchecked. No measured shift was compared for Pr.", "limits": "There is no silicon channel, gate metal or fixed charge, and the layer was put at the interface by hand. The potentials have no explicit long-range electrostatics. PET-MAD's energies favour large dipoles more than r²SCAN's do, so it probably exaggerates differences between layers. The slab's free faces can set its gap. The melt's height is fixed by an assumed volume for each oxide, which the added thickness mostly repeats.", "note": "This is one small glass. Its step scatters from glass to glass by 0.6 to 1.2 V, depending on the layer, so only the mean of many is a prediction. A state's shares are as our DFT code divides it among the atoms, and another division would give other shares.", "caution": "Some of these results are doubtful; see the notes after them.", "zero_of_the_shifts": "The blank only adds HfO₂ to HfO₂, which should shift nothing, yet its vacuum step lies 0.26 ± 0.05 V from that of the stack with no layer, for an unknown cause. So the zero of these shifts is unsure by about that much, and those from the blank were mostly more negative than the measured ones.", "threshold_shift_of_all_cells_V": {"mean": -0.412, "standard_error": 0.072, "cells": 128, "mean_from_the_stack_with_no_layer": -0.147}, "r2SCAN": {"vacuum_step_hafnia_less_silica_eV": -1.262, "slab_gap_eV": 4.097, "highest_filled_state_shares": {"Si": 0.01, "O": 0.95, "Hf": 0.02, "Pr": 0.01, "Mg": 0.01}, "lowest_empty_state_shares": {"Si": 0.0, "O": 0.4, "Hf": 0.59, "Pr": 0.01, "Mg": 0.0}, "threshold_shift_V": -0.212, "largest_force_left_eV_per_angstrom": 0.085, "dopants": {"Mg": {"effective_coordination_number": 4.16, "oxygen_bond_angstrom": 2.006, "share_of_its_oxygens_on_Si": 0.47, "share_of_its_oxygens_on_Hf": 0.68}, "Pr": {"effective_coordination_number": 5.97, "oxygen_bond_angstrom": 2.434, "share_of_its_oxygens_on_Si": 0.38, "share_of_its_oxygens_on_Hf": 0.77}}, "Si_O_Si_bridges": 39, "oxygens_on_one_Si": 18, "O_O_bonds": 0}, "structure_from_the_learned_potentials": {"cell_angstrom": [10.5, 10.5, 28.0], "elements": "Si Si O O O O O Si O O Si O O O Si O O O Si O O Si Si O O O O Si O O O O Si O Si O Si O Si O O O O O Si O Si Si Si O O Si Si O O O O O O Si O O O O O Si O Si Si O Si O O O O Hf O Hf Hf Hf O O O O O O Hf Hf Hf O O O Hf Hf Hf O O O O O Hf O O O O Hf Hf O O Hf O Hf O O O Hf Hf O O O Hf Hf O O Hf O Hf Hf O Hf O Hf O O O O O O O O O O O O Pr Mg O O O O Mg Mg O O O Pr Mg Mg O O Mg", "tags": "00011101010000001100100100011011000111101101111110000000010110110001011022212212211211211212211211212222111122221212121212111122212211111111222211111111111111111", "positions_angstrom": [[7.484, 8.54, 6.081], [7.099, 0.85, 6.07], [1.597, 6.34, 5.739], [7.084, 0.226, 12.974], [5.5, 4.513, 12.188], [8.179, 8.868, 11.373], [4.735, 9.194, 8.748], [1.63, 7.93, 10.977], [6.748, 2.186, 5.203], [9.498, 0.472, 11.669], [2.865, 2.581, 6.206], [6.34, 3.605, 7.314], [8.898, 7.745, 6.128], [1.711, 3.65, 5.769], [1.023, 4.974, 6.38], [5.766, 0.5, 6.969], [2.484, 7.734, 12.307], [9.086, 5.948, 14.526], [5.43, 6.338, 5.845], [4.28, 2.982, 5.566], [3.852, 1.319, 9.903], [6.027, 9.98, 8.22], [9.657, 0.68, 7.9], [10.482, 0.732, 15.551], [5.428, 6.012, 7.46], [2.886, 7.628, 7.696], [1.308, 4.886, 7.982], [5.502, 3.846, 10.715], [1.389, 6.482, 10.249], [9.919, 5.189, 6.189], [6.4, 0.318, 9.567], [2.251, 9.644, 15.268], [6.574, 5.019, 8.097], [10.076, 2.051, 8.694], [5.82, 3.424, 5.773], [1.57, 2.869, 10.064], [5.209, 0.796, 10.628], [3.218, 4.294, 13.536], [1.617, 0.576, 15.7], [6.456, 7.503, 5.415], [4.797, 10.293, 11.749], [10.061, 4.672, 9.632], [7.07, 8.876, 7.629], [5.153, 9.874, 14.676], [7.479, 9.121, 12.841], [6.46, 4.681, 9.689], [10.375, 5.364, 15.225], [4.826, 4.073, 13.651], [9.472, 9.66, 10.74], [3.097, 2.569, 7.806], [2.08, 8.963, 5.61], [1.762, 10.338, 6.44], [2.645, 7.499, 6.091], [8.332, 1.097, 7.09], [2.472, 10.2, 7.884], [7.482, 9.965, 5.269], [10.321, 6.966, 8.139], [2.567, 8.848, 10.066], [4.007, 6.961, 5.402], [0.542, 5.815, 9.062], [6.087, 2.28, 11.059], [2.395, 1.121, 5.685], [9.439, 10.073, 9.131], [4.034, 3.814, 10.035], [0.201, 0.15, 6.769], [9.241, 6.435, 7.018], [7.943, 5.784, 7.709], [10.436, 3.095, 9.895], [3.154, 8.936, 8.618], [0.215, 8.686, 11.083], [3.054, 2.645, 9.422], [5.884, 4.93, 5.117], [5.586, 4.162, 20.866], [5.589, 7.662, 20.86], [8.114, 0.668, 21.061], [7.998, 4.031, 18.412], [8.111, 7.666, 21.058], [4.33, 0.662, 22.444], [4.103, 8.805, 15.964], [9.58, 4.164, 22.456], [2.86, 7.659, 21.051], [1.972, 0.731, 17.31], [4.144, 1.864, 18.974], [0.339, 0.675, 20.862], [4.6, 4.069, 17.334], [9.454, 5.211, 18.991], [4.331, 4.16, 22.449], [8.146, 1.834, 12.108], [9.064, 2.481, 15.786], [5.62, 2.414, 22.824], [1.63, 6.041, 19.182], [0.336, 4.162, 20.873], [9.58, 7.665, 22.445], [6.109, 7.697, 18.448], [0.711, 4.243, 18.402], [3.18, 2.408, 22.878], [8.333, 8.916, 14.259], [9.72, 2.757, 17.842], [0.372, 9.417, 22.807], [5.209, 2.549, 14.015], [1.748, 9.413, 21.34], [0.338, 7.661, 20.862], [2.864, 0.665, 21.053], [3.181, 9.41, 22.865], [7.797, 3.888, 16.483], [5.747, 0.793, 18.677], [3.497, 2.422, 17.2], [1.567, 9.319, 19.225], [8.43, 5.92, 22.877], [9.583, 0.666, 22.447], [5.591, 0.672, 20.864], [1.744, 2.412, 21.352], [2.7, 7.322, 16.831], [5.619, 9.413, 22.811], [10.484, 8.332, 16.334], [6.996, 5.914, 21.349], [0.579, 0.627, 18.761], [8.111, 4.165, 21.07], [1.256, 5.943, 14.561], [3.181, 5.915, 22.875], [2.877, 7.693, 18.734], [6.998, 9.417, 21.348], [5.187, 1.175, 16.704], [9.544, 10.166, 18.087], [6.198, 1.053, 14.799], [6.956, 2.388, 19.153], [4.329, 7.659, 22.439], [1.744, 5.909, 21.352], [8.433, 9.416, 22.876], [8.97, 9.536, 16.17], [0.37, 5.917, 22.823], [6.996, 2.416, 21.354], [4.395, 9.088, 18.106], [6.86, 5.752, 19.069], [10.482, 5.579, 16.827], [7.871, 8.062, 17.183], [2.033, 3.85, 16.886], [6.291, 8.036, 12.956], [4.403, 6.483, 18.851], [1.463, 2.487, 19.246], [8.432, 2.415, 22.883], [5.62, 5.914, 22.816], [0.372, 2.412, 22.826], [2.86, 4.161, 21.067], [7.066, 6.703, 14.814], [1.91, 3.625, 14.836], [5.326, 5.122, 14.758], [2.524, 1.809, 15.172], [8.068, 2.393, 13.973], [6.734, 9.501, 19.223], [2.782, 6.186, 13.378], [4.411, 8.792, 12.906], [5.484, 7.319, 16.546], [9.464, 2.937, 11.171], [3.749, 7.508, 14.505], [9.899, 7.437, 18.46], [4.891, 4.633, 19.125], [4.214, 5.748, 16.358], [7.799, 0.812, 16.068], [10.462, 3.717, 14.949], [1.496, 7.773, 15.314]]}, "structure_after_r2SCAN": {"cell_angstrom": [10.5, 10.5, 28.0], "elements": "Si Si O O O O O Si O O Si O O O Si O O O Si O O Si Si O O O O Si O O O O Si O Si O Si O Si O O O O O Si O Si Si Si O O Si Si O O O O O O Si O O O O O Si O Si Si O Si O O O O Hf O Hf Hf Hf O O O O O O Hf Hf Hf O O O Hf Hf Hf O O O O O Hf O O O O Hf Hf O O Hf O Hf O O O Hf Hf O O O Hf Hf O O Hf O Hf Hf O Hf O Hf O O O O O O O O O O O O Pr Mg O O O O Mg Mg O O O Pr Mg Mg O O Mg", "tags": "00011101010000001100100100011011000111101101111110000000010110110001011022212212211211211212211211212222111122221212121212111122212211111111222211111111111111111", "positions_angstrom": [[7.484, 8.54, 6.081], [7.099, 0.85, 6.07], [1.597, 6.34, 5.739], [7.06, 0.157, 12.799], [5.559, 4.51, 12.142], [8.126, 8.809, 11.204], [4.735, 9.194, 8.748], [1.59, 7.899, 10.947], [6.748, 2.186, 5.203], [9.484, 0.412, 11.587], [2.865, 2.581, 6.206], [6.34, 3.605, 7.314], [8.898, 7.745, 6.128], [1.711, 3.65, 5.769], [1.023, 4.974, 6.38], [5.766, 0.5, 6.969], [2.376, 7.718, 12.316], [9.082, 5.841, 14.326], [5.43, 6.338, 5.845], [4.28, 2.982, 5.566], [3.843, 1.326, 9.883], [6.027, 9.98, 8.22], [9.657, 0.68, 7.9], [10.502, 0.613, 15.347], [5.428, 6.012, 7.46], [2.886, 7.628, 7.696], [1.308, 4.886, 7.982], [5.518, 3.84, 10.679], [1.399, 6.437, 10.236], [9.919, 5.189, 6.189], [6.402, 0.314, 9.564], [2.307, 9.574, 14.997], [6.574, 5.019, 8.097], [10.076, 2.051, 8.694], [5.82, 3.424, 5.773], [1.582, 2.888, 10.061], [5.19, 0.79, 10.611], [3.26, 4.198, 13.382], [1.642, 0.473, 15.471], [6.456, 7.503, 5.415], [4.744, 10.282, 11.705], [10.038, 4.655, 9.617], [7.07, 8.876, 7.629], [5.218, 9.748, 14.535], [7.414, 9.045, 12.664], [6.488, 4.676, 9.678], [10.37, 5.262, 15.026], [4.856, 3.998, 13.568], [9.439, 9.611, 10.655], [3.097, 2.569, 7.806], [2.08, 8.963, 5.61], [1.762, 10.338, 6.44], [2.645, 7.499, 6.091], [8.332, 1.097, 7.09], [2.472, 10.2, 7.884], [7.482, 9.965, 5.269], [10.321, 6.966, 8.139], [2.574, 8.803, 10.068], [4.007, 6.961, 5.402], [0.523, 5.798, 9.058], [6.078, 2.271, 11.006], [2.395, 1.121, 5.685], [9.423, 10.041, 9.063], [4.048, 3.833, 10.008], [0.201, 0.15, 6.769], [9.241, 6.435, 7.018], [7.943, 5.784, 7.709], [10.448, 3.089, 9.895], [3.154, 8.936, 8.618], [0.168, 8.626, 10.988], [3.06, 2.659, 9.416], [5.884, 4.93, 5.117], [5.635, 4.005, 20.64], [5.637, 7.506, 20.634], [8.163, 0.512, 20.834], [8.075, 3.888, 18.258], [8.16, 7.51, 20.831], [4.378, 0.505, 22.218], [4.12, 8.726, 15.812], [9.628, 4.008, 22.23], [2.908, 7.502, 20.825], [1.992, 0.558, 17.089], [4.191, 1.724, 18.802], [0.388, 0.518, 20.636], [4.616, 3.906, 17.135], [9.508, 5.109, 18.811], [4.38, 4.004, 22.223], [8.131, 1.782, 12.001], [9.101, 2.355, 15.641], [5.668, 2.258, 22.597], [1.7, 5.905, 18.96], [0.384, 4.006, 20.646], [9.629, 7.509, 22.218], [6.204, 7.553, 18.228], [0.756, 4.132, 18.21], [3.229, 2.251, 22.652], [8.276, 8.813, 14.066], [9.774, 2.593, 17.69], [0.42, 9.26, 22.58], [5.239, 2.472, 13.885], [1.797, 9.256, 21.113], [0.386, 7.504, 20.636], [2.912, 0.509, 20.827], [3.23, 9.254, 22.638], [7.848, 3.751, 16.343], [5.763, 0.636, 18.47], [3.478, 2.295, 17.053], [1.606, 9.175, 19.002], [8.479, 5.764, 22.651], [9.632, 0.51, 22.221], [5.639, 0.516, 20.638], [1.793, 2.256, 21.126], [2.684, 7.289, 16.657], [5.668, 9.257, 22.585], [10.517, 8.211, 16.007], [7.045, 5.758, 21.123], [0.606, 0.494, 18.537], [8.16, 4.009, 20.843], [1.277, 5.804, 14.379], [3.23, 5.758, 22.649], [2.964, 7.582, 18.553], [7.047, 9.26, 21.122], [5.162, 1.039, 16.517], [9.606, 9.966, 17.876], [6.208, 0.956, 14.667], [7.0, 2.232, 18.947], [4.377, 7.503, 22.213], [1.792, 5.753, 21.125], [8.481, 9.259, 22.649], [8.994, 9.39, 15.96], [0.419, 5.76, 22.597], [7.044, 2.26, 21.128], [4.456, 8.982, 17.946], [6.899, 5.591, 18.863], [10.496, 5.459, 16.636], [7.943, 7.869, 16.965], [2.058, 3.761, 16.695], [6.232, 7.952, 12.757], [4.464, 6.322, 18.553], [1.556, 2.348, 19.003], [8.481, 2.258, 22.657], [5.668, 5.757, 22.59], [0.42, 2.255, 22.6], [2.909, 4.005, 20.84], [7.048, 6.641, 14.604], [1.911, 3.544, 14.649], [5.333, 5.043, 14.681], [2.529, 1.737, 14.998], [8.052, 2.295, 13.859], [6.805, 9.352, 19.004], [2.816, 6.08, 13.22], [4.358, 8.746, 12.81], [5.52, 7.249, 16.347], [9.513, 2.906, 11.192], [3.766, 7.414, 14.36], [10.042, 7.31, 18.181], [4.991, 4.492, 18.893], [4.225, 5.657, 16.27], [7.818, 0.677, 15.911], [10.453, 3.605, 14.775], [1.563, 7.695, 15.017]]}, "notes_on_the_results": {"known_limit": "Where our DFT code holds a lanthanide's 4f shell in the core, it uses pslibrary's PAW files with an added f projector. That projector was set by agreement with VASP, so a repeat in VASP isn't wholly independent. "}, "run_times": ["melt and quench of 2 cells with the learned potential PET-MAD, 64 runs (161 atoms): 2,188 to 4,863 s each on 4 vCPUs (AMD EPYC, Intel Xeon).", "r²SCAN relaxation in our DFT code, 128 runs (161 atoms): 121 to 919 s each on 16 vCPUs (AMD EPYC, Intel Xeon).", "HSE06 single point in our DFT code, 4 runs (161 atoms): 596 to 662 s each on 16 vCPUs (AMD EPYC)."]}